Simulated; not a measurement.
{"formula": "Cu5ZnAl2", "space_group": "I4_1/amd", "property": "Bader charges", "method": {"name": "r²SCAN, with Bader's analysis of the density", "program": "our DFT code", "known_error": "In our tests on over 100 crystals, our DFT code's and VASP's mean charges of an element differed by 0.01 e in the median, and by about 0.3 e at most, in perchlorates, where our DFT code's match a calculation with all the electrons."}, "notes": ["Sites are numbered by element in the order of the structure's list, and are given only where an element's atoms differ by 0.05 e or more.", "A Bader charge is not an oxidation state: in a salt it's usually smaller, and in an alloy it also counts how the atoms share the space.", "Our own script averages the atoms' charges, and gives any maximum of the density on a bond between two like atoms of a non-metal or metalloid to those atoms.", "Electrons between the atoms, as in an electride, count as an atom's unless the density has a maximum there."], "structure": {"origin_choice": 2, "cell": {"a": 5.791, "c": 11.788}, "sites": [["Cu", "4a", 0, 0.75, 0.125], ["Cu", "16f", 0.2489, 0, 0], ["Zn", "4b", 0, 0.25, 0.375], ["Al", "8e", 0, 0.25, 0.1238]], "relaxed_in": "r²SCAN", "starting_structure": "a calculated one from the Open Quantum Materials Database"}, "values": {"mean_charges_e": {"Cu": -0.64, "Zn": 0.09, "Al": 1.56}, "charges_of_unlike_sites_e": {"Cu1": -0.14, "Cu2": -0.77}, "mean_basin_volumes_Å3": {"Cu": 14.3, "Zn": 12.2, "Al": 7.6}}, "ground_state": {"method": "r²SCAN", "program": "our DFT code", "energy_above_hull_meV_per_atom": 23, "magnetic_order": "none"}, "run_times": {"this_property": ["Our DFT code, r²SCAN single point with Bader charges (16 atoms, 512 k-points): 73 s on 4 vCPUs (Intel Xeon)."]}}